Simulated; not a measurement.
{"formula": "Y4CSb2", "space_group": "I4/mmm", "property": "magnetic ground state among collinear orders", "method": {"name": "r²SCAN+rVV10", "program": "dft", "known_error": "On metals with no moment on V to Ni or in an f shell in our tests, it told rightly whether a magnet has a net moment or is an antiferromagnet in 4 of 7, gave moments to 7 of 18 that have no magnetic order, and made weak magnets' moments several times too large. Its competing phases and elements may have used any of our builds. Put on one zero, their energies agreed within 0.13 meV per atom in nine of ten, but about one magnetic run in fifty ended in another state."}, "notes": ["The moments are spins alone, and a site's is that within a sphere whose radius is about 0.4 of its atom's shortest bond.", "A label such as Y1 counts that element's sites, in the structure's order.", "The values with spin–orbit coupling rest on a further run, with no atom moved and the spins started along c. All the others leave it out.", "The polarisation is averaged over about 0.1 eV."], "caution": "Some of these results are doubtful; see the notes after them.", "structure": {"cell": {"a": 4.754, "c": 15.73}, "sites": [["Y", "4c", 0, 0.5, 0], ["Y", "4e", 0, 0, 0.1596], ["C", "2a", 0, 0, 0], ["Sb", "4e", 0, 0, 0.3582]], "relaxed_in": "r²SCAN+rVV10", "starting_structure": "a calculated one from the Alexandria database"}, "values": {"magnetic_order": "ferromagnetic", "kind_of_order_is_decided_in_this_method": false, "net_moment_μB_per_formula_unit": 1.03, "magnetisation_T": 0.068, "site_moments_μB": {"Y1": 0.07, "Y2": 0.1, "C": -0.04}, "spin_polarisation_at_fermi_level_percent": 31, "with_spin_orbit": {"net_spin_moment_μB_per_formula_unit": 0.8}, "without_it_on_the_same_k_points": {"net_spin_moment_μB_per_formula_unit": 0.8}, "list_of_orders": [{"order": "parallel spins", "energy_meV_per_magnetic_atom": 0}, {"order": "no moments", "energy_meV_per_magnetic_atom": 1.9}]}, "ground_state": {"method": "r²SCAN+rVV10", "program": "dft", "energy_above_hull_meV_per_atom": 30}, "notes_on_the_results": {"notes": ["By their coarse meshes of k-points, the list's energies can be several meV off.", "The magnetic order is undecided, since the lowest states are too close to rank with confidence. One of them has no moments, and the values are for another. DFT often gives a metal weak moments that the real one lacks, so this one's may not be real.", "This is the lowest state found from seven collinear starts. The list's distances and energies, per Y, are from rougher runs with fewer k-points, on the structure relaxed from parallel spins. With the two compared states relaxed and with the full k-points, the best other state lies 2.9 meV per Y higher."]}}